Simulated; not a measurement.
{"formula": "Rb2K3TcO6", "space_group": "C2/m", "property": "band gap", "method": {"name": "HSE06, without phonons or spin–orbit coupling, but for the values that name the coupling", "program": "dft", "known_error": "In our tests on 25 oxides of early transition metals to which it gave 2 to 4 eV, HSE06 missed the measured gap, mostly an edge of absorption, by 0.4 eV on average, and was usually too wide."}, "notes": ["Coordinates of k are in the reciprocal axes of the conventional cell."], "values": {"band_gap_eV": 2.84, "gap_type": "indirect, but nearly direct", "valence_top_at": "zone-boundary point k = (0.5, 0.5, −0.5)", "conduction_bottom_at": "zone-boundary point k = (0, 1, 0)", "least_direct_gap_eV": 2.87, "least_direct_gap_at": "zone-boundary point k = (0, 1, 0)", "band_gap_with_spin_orbit_eV": 2.83}, "structure": {"cell": {"a": 6.336, "b": 10.978, "c": 6.378, "beta": 111.7}, "sites": [["Rb", "4g", 0, 0.3267, 0], ["K", "2a", 0, 0, 0], ["K", "4h", 0, 0.1665, 0.5], ["Tc", "2d", 0, 0.5, 0.5], ["O", "4i", 0.3211, 0, 0.6805], ["O", "8j", 0.1904, 0.3777, 0.6877]], "relaxed_in": "r²SCAN", "starting_structure": "a calculated one from the Open Quantum Materials Database"}, "ground_state": {"method": "r²SCAN", "program": "dft", "energy_above_hull_meV_per_atom": 0, "band_gap_eV": 1.92, "magnetic_order": "none"}, "notes_on_the_results": {"notes": ["The gap with spin–orbit coupling is HSE06's, less the 0.01 eV that the coupling takes from the gap in r²SCAN on this structure."]}, "run_times": {"this_property": ["HSE06 single point with band energies (12 atoms, 60 k-points, bands at 6 k-points): 31 s on 16 vCPUs (Intel Xeon).", "r²SCAN+SOC single point with band energies (12 atoms, 60 k-points, with a search for the band edges over many further k-points): 20 s on 16 vCPUs (AMD EPYC).", "Together these used 14 vCPU-minutes.", "Of these, the runs added for a study of the band edges with spin–orbit coupling (methods run: r²SCAN+SOC) used 5.3 vCPU-minutes.", "A calculation may also rest on runs that weren't added for it."]}}